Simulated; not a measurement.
{"formula": "GeAsSe", "space_group": "Pnna", "property": "a dopant's or impurity's charge states, levels and formation energy", "of": {"defect": "interstitial K"}, "series": ["Guests between the atoms in GeAsSe (Pnna)", "K between the atoms in different crystals"], "results": {"r²SCAN+rVV10": {"method": {"name": "r²SCAN+rVV10 supercell at one k-point, searched from several starting structures in PBEsol, corrected for its size, and set against HSE06's band edges, with the energies of the states that are stable or nearly so from a larger supercell of 96 atoms", "program": "VASP 6.6.1 for the supercells and the alignment of the band edges, and our DFT code for the host's permittivities, gap in HSE06 and competing phases, with our own scripts for the search, the relaxations and the size correction", "known_error": "As it's run here, against 10 measured levels of interstitials (all in Si or Ge), this method was 0.08 eV off on average, or 7% of the gap (18% at worst), where guessing mid-gap is 27% off. Any that it didn't find in the gap (2) count as at its edge. That passed our mark. The tests of the method as it's run here weren't blind: the calculation, and our rules for which values count, were refined after results on those cases had been seen, though nothing was fitted to them. Formation energies were checked only for 8 interstitial 3d metals in Si, and were 0.43 eV (16%) from measured ones on average, and mostly too low.", "formation_energies": "They are VASP's, all lowered by 0.03 eV, which is our DFT code's difference from it on single points at a charge of +1, each with its own elements. That is because VASP's PAW files here are lighter."}, "values": {"host_band_gap_in_HSE06_eV": 2.27, "stable_charges": null, "transition_levels": [{"charges": "+1/0", "above_valence_band_eV": null, "below_conduction_band_eV": null}], "formation_energy_with_fermi_level_at_valence_band_top_eV": {"+1": 0.15, "0": null}, "formation_energy_with_fermi_level_in_mid_gap_eV": 1.28, "growth_for_these_energies": {"favours_the_defect": "most", "chemical_potentials_from_elements_at_0_K_eV": {"K": -2.29}, "in_equilibrium_with": ["solid GeAs from the Materials Project", "solid GeAs₂ from the Materials Project", "solid K₄Ge₃Se₈ (structure by analogy)"]}, "unpaired_electrons": {"+1": 0, "0": 1}}, "bader_charges": {"method": "Bader's partition of r²SCAN+rVV10's density in our DFT code, on VASP's structures and spins, in units of e. They are usually much smaller than formal charges.", "by_the_cell's_charge": {"+1": {"guest": 0.78, "nearest_neighbours": [{"element": "Ge", "count": 2, "mean_charge": 0.67, "in_the_perfect_crystal": 0.71}, {"element": "Se", "count": 5, "mean_charge": -0.63, "in_the_perfect_crystal": -0.56}]}, "−1": {"guest": 0.77, "nearest_neighbours": [{"element": "Ge", "count": 1, "mean_charge": 0.65, "in_the_perfect_crystal": 0.72}, {"element": "Se", "count": 4, "mean_charge": -0.67, "in_the_perfect_crystal": -0.55}]}}}, "second_code": {"method": "Our DFT code repeated the stable states in r²SCAN+rVV10 as single points on VASP's structures and spins, with its own PAW files and its own energies of the elements. It then searched each for a lower electronic state, with the spin free and the atoms held. The structures, the band edges, any change in a larger supercell and any hydrogen-like estimate are taken from the first calculation, so those aren't checked.", "formation_energy_from_the_elements_in_mid_gap": {"VASP_eV": -0.97, "dft_eV": -1.0, "difference_as_percent": -3.0}, "search_by_charge": {"+1": "It found no state more than 0.05 eV lower.", "−1": "It found no state more than 0.05 eV lower."}}}, "HSE06": {"method": {"name": "HSE06 supercell at one k-point, with the atoms relaxed from where r²SCAN+rVV10 left them after a search in PBEsol, and corrected for its size, with r²SCAN+rVV10's changes of energy in a larger supercell of 96 atoms", "program": "Our DFT code, after the semilocal runs in VASP 6.6.1, with our own scripts for the search, the relaxations and the size correction", "known_error": "As it's run here, against 9 measured levels of interstitials (all in Si or Ge), this method was 0.13 eV off on average, or 12% of the gap (28% at worst), where guessing mid-gap is 26% off. Any that it didn't find in the gap (2) count as at its edge. That missed our pass mark, since it lacked over a fifth of the levels. It gave no value for 1 more. The tests of the method as it's run here weren't blind: the calculation, and our rules for which values count, were refined after results on those cases had been seen, though nothing was fitted to them."}, "values": {"host_band_gap_eV": 2.29, "stable_charges": null, "transition_levels": null}}, "DD-RSH-CAM": {"method": {"name": "DD-RSH-CAM supercell at one k-point, with the atoms relaxed from where r²SCAN+rVV10 left them after a search in PBEsol, and corrected for its size, with r²SCAN+rVV10's changes of energy in a larger supercell of 96 atoms", "program": "Our DFT code, after the semilocal runs in VASP 6.6.1, with our own scripts for the search, the relaxations and the size correction", "known_error": "As it's run here, against 9 measured levels of interstitials (all in Si or Ge), this method was 0.23 eV off on average, or 20% of the gap (54% at worst), and mostly too high, where guessing mid-gap is 26% off. Any that it didn't find in the gap (2) count as at its edge. That missed our pass mark, since it lacked over a fifth of the levels. It gave no value for 1 more. The tests of the method as it's run here weren't blind: the calculation, and our rules for which values count, were refined after results on those cases had been seen, though nothing was fitted to them."}, "values": {"host_band_gap_eV": 2.46, "stable_charges": null, "transition_levels": null}}}, "agreement": "No functional gave this defect settled charges or levels, so there are none to compare.", "formation_energy_from_the_elements_in_mid_gap": {"about": "The guest comes from its element at 0 K, and any atom that it replaces returns to its own, so no compound limits their chemical potentials. The Fermi level is in the middle of HSE06's gap, and each method has its own lowest charge there. The elements have r²SCAN's structures and magnetic orders in each method, but for weak moments and moves worth under 0.05 eV, and any change that r²SCAN found in a larger supercell is added in each. Unless it's noted otherwise, the r²SCAN and rev-vdW-DF2 values are VASP's, shifted by our DFT code's difference from it on single points in r²SCAN. The HSE06 value comes from the same code and supercells as its levels, with no dispersion forces. The rev-vdW-DF2 value comes from single points in VASP on r²SCAN's structures and spins, at each charge within 0.5 eV of the lowest in r²SCAN. HSE06's and rev-vdW-DF2's formation energies haven't been checked against measurements.", "r²SCAN+rVV10": {"program": "VASP, shifted towards our DFT code", "charge": 1, "energy_eV": -1.0}, "HSE06": {"no_value": "It isn't settled in this method."}, "rev-vdW-DF2": {"program": "VASP, shifted towards our DFT code", "charge": 1, "energy_eV": -0.97}, "agreement": {"on_the_sign": "they agree", "spread_eV": 0.03, "spread_as_percent_of_the_mean_size": 3}}, "explaining_quantities": {"about": "These are for the first supercell, and the charges that came out stable, except those whose energy is only an estimate. Each functional relaxes from the last one's structure, and stops once it's predicted to gain under 8 meV more (16 in r²SCAN, after its first step), so distances may be a few hundredths of an Å off its own minimum, or still the last one's. One k-point can split bonds that should be equal, by as much as 6% for a soft centre in a narrow gap, and so a splitting of that size doesn't show a real distortion. A guest's move off its site may be false too. Orbitals are Kohn–Sham ones at the supercell's one k-point, which misses the band edges, and count from that functional's own valence-band top with no correction for the cell's charge, so they aren't transition levels. The nearest atoms needn't all be bonded.", "host_band_edges_on_r²SCAN+rVV10's_structure_with_the_mean_potentials_aligned": {"r²SCAN+rVV10": {"valence_band_top_eV": 0.0, "conduction_band_bottom_eV": 1.8}, "HSE06": {"valence_band_top_eV": -0.23, "conduction_band_bottom_eV": 2.04}}, "host_static_permittivity_in_r²SCAN_principal_values": [7.4, 12.0, 12.9], "r²SCAN+rVV10": {"moments_and_shares": "within VASP's atomic spheres", "by_charge": {"+1": {"is_settled": false, "nearest_atoms_Å": {"Se": [2.87, 2.94, 3.02, 3.09, 3.33], "Ge": [3.24, 3.48]}, "largest_move_of_a_host_atom_Å": 0.62, "the_cell's_moment_μB": 0, "highest_filled_orbital": {"eV": -0.06, "percent_on_the_guest": 1}, "lowest_empty_orbital": {"eV": 1.92, "percent_on_the_guest": 1}}, "-1": {"is_settled": false, "nearest_atoms_Å": {"Se": [2.91, 2.96, 2.99, 3.0], "Ge": [3.54, 3.59, 3.59, 3.6]}, "largest_move_of_a_host_atom_Å": 0.71, "the_cell's_moment_μB": 0, "highest_filled_orbital": {"eV": 1.17, "percent_on_the_guest": 0}, "lowest_empty_orbital": {"eV": 1.79, "percent_on_the_guest": 0}}}}, "HSE06": {"moments_and_shares": "Hirshfeld's and Voronoi's, in our DFT code", "by_charge": {"+1": {"is_settled": false, "nearest_atoms_Å": {"Se": [2.92, 2.95, 3.0, 3.1, 3.37], "Ge": [3.26, 3.47]}, "largest_move_of_a_host_atom_Å": 0.63, "the_cell's_moment_μB": 0, "highest_filled_orbital": {"eV": -0.11, "percent_on_the_guest": 1}, "lowest_empty_orbital": {"eV": 2.42, "percent_on_the_guest": 1}}, "-1": {"is_settled": false, "nearest_atoms_Å": {"Se": [2.93, 2.94, 3.0, 3.02], "Ge": [3.56, 3.58, 3.6, 3.64]}, "largest_move_of_a_host_atom_Å": 0.7, "the_cell's_moment_μB": 0, "highest_filled_orbital": {"eV": 1.31, "percent_on_the_guest": 0}, "lowest_empty_orbital": {"eV": 2.28, "percent_on_the_guest": 0}}}}, "DD-RSH-CAM": {"moments_and_shares": "Hirshfeld's and Voronoi's, in our DFT code", "by_charge": {"+1": {"is_settled": false, "nearest_atoms_Å": {"Se": [2.92, 2.94, 3.0, 3.1, 3.35], "Ge": [3.26, 3.48]}, "largest_move_of_a_host_atom_Å": 0.64, "the_cell's_moment_μB": 0, "highest_filled_orbital": {"eV": -0.13, "percent_on_the_guest": 1}, "lowest_empty_orbital": {"eV": 2.57, "percent_on_the_guest": 1}}, "-1": {"is_settled": false, "nearest_atoms_Å": {"Se": [2.93, 2.94, 3.0, 3.01], "Ge": [3.57, 3.59, 3.61, 3.64]}, "largest_move_of_a_host_atom_Å": 0.7, "the_cell's_moment_μB": 0, "highest_filled_orbital": {"eV": 1.32, "percent_on_the_guest": 0}, "lowest_empty_orbital": {"eV": 2.44, "percent_on_the_guest": 0}}}}}, "structure": {"host": {"relaxed_in": "r²SCAN+rVV10", "relaxed_by": "our DFT code", "cell": {"a": 5.086, "b": 10.189, "c": 11.909}, "sites": [["Ge", "4c", 0.25, 0, 0.2344], ["Ge", "4d", 0.7054, 0.25, 0.25], ["As", "8e", 0.0785, 0.5855, 0.8689], ["Se", "8e", 0.0714, 0.6565, 0.3899]], "starting_structure": "a measured one from the Crystallography Open Database"}, "defect_in_r²SCAN+rVV10": {"supercell_vectors_Å": [[10.172, 0.0, 0.0], [0.0, 10.189, 0.0], [0.0, 0.0, 11.909]], "the_16_nearest_atoms_from_the_guest_by_charge_Å": {"+1, not settled": [["Se", 0.16, 1.61, -2.38], ["Se", 1.51, -2.32, 0.99], ["Se", -2.45, 1.5, 0.94], ["Se", -1.33, -1.83, -2.1], ["Ge", 2.18, -0.46, 2.36], ["Se", 3.08, 1.03, 0.74], ["Ge", -0.77, 2.27, 2.52], ["Ge", -0.54, -0.24, -3.7], ["As", 0.37, 0.49, 3.8], ["Ge", -3.11, -0.35, 2.28], ["Ge", -0.25, -3.03, 2.47], ["As", 0.39, 3.82, 1.01], ["As", -1.36, -1.26, 3.77], ["Se", 3.54, -1.77, -1.9], ["Se", -3.97, -1.91, 0.72], ["Ge", 1.9, 2.4, -3.8]], "-1, not settled": [["Se", -1.98, -1.89, -0.99], ["Se", 2.12, 1.86, -0.89], ["Se", -0.71, 1.72, 2.34], ["Se", 1.0, -1.61, 2.33], ["Ge", -2.56, -0.05, -2.45], ["Ge", 2.83, -0.01, -2.21], ["Ge", 0.41, 2.62, -2.43], ["Ge", -0.18, -2.71, -2.37], ["Se", -3.38, 1.39, -0.75], ["Ge", 0.11, 0.05, 3.79], ["As", 1.03, -0.97, -3.63], ["As", -0.64, 0.81, -3.76], ["Se", 3.72, -1.49, -0.64], ["As", -0.73, 4.14, -0.87], ["As", 0.98, -4.23, -0.84], ["Se", -3.91, -1.47, 2.13]]}}}, "notes": {"on all the methods": ["Charges from +1 to −1 were calculated, in a supercell of 48 atoms whose images lie 10.2 Å apart. There, at one mean-value k-point, away from Γ, VASP relaxed 101 defect structures with PBEsol, and then, with r²SCAN+rVV10, the best at each charge that the defect held. A relaxation stops, often at its first step in the second functional, once it is predicted to gain under 4 meV more in the first or 8 meV in the second (16 after its first step), and that gain is counted. One that runs out of steps may have up to 50 meV left. The size correction (after Kumagai and Oba) uses a static permittivity of 7.4 to 12.9 by axis. Of the structures in PBEsol, 72 began from random places, at charges of +1, 0 and −1, and 28 of these came to no usable end. An earlier best structure at each such charge was also relaxed further in PBEsol, towards a tolerance of 0.2 meV. Where PBEsol left other forms near the best there, the lowest few were relaxed in r²SCAN+rVV10 too. Last, three in PBEsol began from the best structure of a nearby charge. That stage found no clearly lower state that is counted. Since the first supercell's size can decide between close structures, six more of them, at charges of +1 and −1, were relaxed in r²SCAN+rVV10 in a larger one too. So was one that came of relaxing a winner's structure at a nearby charge in the first supercell, at a charge of 0. For the charge −1 such a structure lies 0.13 eV (6% of HSE06's gap) below the earlier choice there, and 0.04 eV above it in the first supercell. It takes that one's place in both cells. Of those, one gave no usable comparison. A structure that was replaced didn't go on to the hybrids, in which it could be the lower.", "At a charge of −1 at least one starting structure didn't settle, or moved atoms too far out for this cell, and is left out. At a charge of −1 the defect has more electrons than its kind usually holds. The extra electrons may be trapped on the host's atoms beside it, and no run shows whether they would be lower if trapped far away.", "Only its likeliest places and some random ones were calculated, so a lower one may have been missed.", "A guest that takes a host atom's site, and leaves that atom between the others, can count as this defect too, but the search often misses such forms. The values aren't compared with those of the two as separate defects, which may cost less.", "Only the nearest neighbours are listed, so longer bonds may be left out.", "Every value leaves out spin–orbit coupling, which in r²SCAN+rVV10 narrows the host's gap by 0.02 eV (1%).", "The host was relaxed with its symmetry kept. On a coarser k-mesh that both codes took, VASP's gap with the supercell's PAW files differs from our DFT code's in HSE06 by −0.019 eV (−0.8%), and in DD-RSH-CAM by −0.036 eV (−1.5%).", "DD-RSH-CAM's share of exact exchange comes from the electronic permittivity in r²SCAN, and wasn't made self-consistent. Fitted to the screening in the random-phase approximation on r²SCAN's bands, its inverse range is 1.19 Å⁻¹.", "The search can still miss a lower structure. In 91 settled defects of a random sample, twelve further random starting structures at each charge that they held lowered the least energy at some Fermi level by over 0.1 eV in 11, in r²SCAN's first supercell. The median of those falls was 0.4 eV (17% of the gap), and the largest 1.9 eV. Counting unstable charges too, 27 of 424 states fell by over 0.1 eV. This record's search had one more round than was tested there, and how often that still misses a structure wasn't measured.", "To scale any error here, 0.1 eV is 4.4% of this crystal's gap in HSE06. The tests and other runs of ours that the methods' notes cite mostly used earlier builds of the programs."], "on r²SCAN+rVV10": ["Aligned by the mean electrostatic potential, HSE06's valence-band top lies 0.23 eV below r²SCAN+rVV10's, and its conduction-band bottom 0.24 eV above r²SCAN+rVV10's, whose gap is 1.80 eV with the supercell's settings. Unless it is said below, a deep level stays put while those edges move, so its depth changes by that edge's shift.", "With r²SCAN+rVV10, VASP also relaxed the states that are stable or nearly so in a larger supercell, of 96 atoms whose images lie 14.4 Å apart, and corrected them likewise. That changed their energies by +0.04 eV at +1, −0.01 eV at 0 and +0.06 eV at −1. The results include those changes, while the structures and the relaxation that follows a capture are the first cell's. Any other charge takes the change of the nearest one that was repeated, or of that one's earlier structure where the larger cell chose another. Counting from the valence-band top, and with the structures that the larger cell chose, the first cell alone gave (+1/−1) at 1.86 eV. Not all of that is settled.", "At a charge of +1, it has 5 Se at 2.87 to 3.33 Å and 2 Ge at 3.24 to 3.48 Å. At a charge of −1, it has 4 Se at 2.91 to 3.00 Å and 1 Ge at 3.54 Å, and one Se atom has moved 0.7 Å away from it.", "From its element at 0 K, whatever else that would form, it costs 2.28 eV less.", "The following capture's numbers are only for information, and aren't settled, since the energy of one of its two charges isn't. At a charge of −1 the defect can capture a hole from the valence-band top, which frees 1.61 eV. The atoms then move, by 5.1 amu^½ Å in mass-weighted distance, and give 0.31 eV to phonons, so the emission peaks at 1.29 eV. By the forces that set off that motion, the phonons' mean energy is 16 meV, and so the Huang–Rhys factor is 20. That makes the band 0.17 eV wide at half its height in the cold, and 0.30 eV at 300 K. The two states' parabolas cross 1.3 eV up, which is the classical barrier to capture without light. Any error in HSE06's gap passes into these energies. This capture is at the level (0/−1), 1.61 eV above the valence-band top and 0.66 eV below the conduction-band bottom. That isn't among the levels above, since the state at a charge of 0 misses being stable by 0.26 eV where it comes nearest. In that state, with one unpaired electron and 62% of the atoms' spin on two Ge, four As and one Se, it has 4 Se at 2.97 Å and 2 Ge at 3.49 to 3.52 Å.", "A charge more negative than 0 would be unusual for this defect, and isn't counted. The charge 0 misses being stable by 0.26 eV. But its electron is taken to move with the conduction-band bottom from r²SCAN to HSE06, which adds 0.24 eV, while those at −1 aren't, in much the same structure. So it may be stable, and its energy and levels aren't settled. Whether a charge more negative than 0 is stable isn't known, since that turns on an energy that this method can't give.", "These numbers aren't settled, and are only for information. The charges that came out stable are +1 and −1. With the Fermi level at the valence-band top, the formation energy came out at 2.27 eV at a charge of 0 and 3.88 eV at −1. Counted from the valence-band top, the runs put the level (+1/−1) at 1.87 eV.", "The supercell's shape and volume were held, and the strain around this K reaches its images, so the formation energies may be too high or too low.", "The chemical potentials rest on energies at 0 K in r²SCAN+rVV10, by our DFT code, of the elements, the host and any competing phases, each relaxed within its symmetry and searched for lower magnetic states in small cells. Those phases were picked from lists of known and predicted crystals by earlier calculations and learned potentials' estimates, so one may have been missed. Unmeasured cells that seem to be only the host with a little of the guest weren't counted.", "The potentials depend on a compound of which our lists have no measured structure. If it isn't really so stable, the defect would usually cost less."], "on HSE06": ["Our DFT code then relaxed the perfect cell and three of the defect's structures in HSE06, on the same lattice but without dispersion forces. The perfect cell's atoms moved by up to 0.03 Å, which gained 0.04 eV, and the defect's structures were given the same moves beforehand. The valence-band top and the gap of 2.29 eV are HSE06's by our DFT code for the crystal's own cell, whose atoms were relaxed likewise, but on a k-mesh and with its symmetry kept. That widened the gap by 0.02 eV.", "The study in r²SCAN has these doubts. A charge more negative than 0 would be unusual for this defect, and isn't counted. The charge 0 misses being stable by 0.26 eV. But its electron is taken to move with the conduction-band bottom from r²SCAN to HSE06, which adds 0.24 eV, while those at −1 aren't, in much the same structure. So it may be stable, and its energy and levels aren't settled. Whether a charge more negative than 0 is stable isn't known, since that turns on an energy that this method can't give. The hybrid started only from its structures, so a level beside a charge of −1 isn't settled here either.", "At each structure's end our DFT code searched for a lower electronic state, with the net spin free. The atoms were held in that search, so it can miss a state that is lower only once they have moved. For the states that count it found none more than 0.03 eV lower.", "With r²SCAN+rVV10, VASP also relaxed the states that are stable or nearly so in a larger supercell, of 96 atoms whose images lie 14.4 Å apart, and corrected them likewise. That changed their energies by +0.04 eV at +1, −0.01 eV at 0 and +0.06 eV at −1. HSE06 wasn't run in that cell, and its energies at those charges are given the same changes. Any other charge takes the change of the nearest one that was repeated, or of that one's earlier structure where the larger cell chose another.", "As the Fermi level rises through the gap, the defect's charge seems to go from +1 to −1. (+1/−1) isn't settled, and came out 1.97 eV above the valence-band top and 0.32 eV below the conduction-band bottom. It takes more than one electron at once, but there the charge 0 lies 0.07 eV higher, so near that a negative U isn't shown.", "Counting from the valence-band top, the study from r²SCAN+rVV10's energies, in HSE06's gap of 2.27 eV on r²SCAN's structure, has (+1/−1) at 1.87 eV. Not all of that study's levels are settled.", "At a charge of +1, it has 5 Se at 2.92 to 3.37 Å and 2 Ge at 3.26 to 3.47 Å. At a charge of −1, it has 4 Se at 2.93 to 3.02 Å and 1 Ge at 3.56 Å, and one Se atom has moved 0.7 Å away from it.", "The defect's own relaxation in HSE06 gained 0.02 eV at +1, 0.02 eV at 0 and 0.02 eV at −1.", "The following capture's numbers are only for information, and aren't settled, since one of its two states isn't counted as stable. At a charge of −1 the defect can capture a hole from the valence-band top, which frees 1.90 eV. The atoms then move, by 5.2 amu^½ Å in mass-weighted distance, and give 0.32 eV to phonons, so the emission peaks at 1.58 eV. By the forces that set off that motion, the phonons' mean energy is 16 meV, and so the Huang–Rhys factor is 20. That makes the band 0.17 eV wide at half its height in the cold, and 0.31 eV at 300 K. The two states' parabolas cross 1.9 eV up, which is the classical barrier to capture without light. Any error in HSE06's gap passes into these energies. This capture is at the level (0/−1), 1.90 eV above the valence-band top and 0.39 eV below the conduction-band bottom. That isn't among the levels above, since the state at a charge of 0 misses being stable by 0.07 eV where it comes nearest. In that state, with one unpaired electron and 58% of the atoms' spin on four As, two Ge and one Se, it has 4 Se at 2.94 to 3.01 Å and 2 Ge at 3.49 to 3.54 Å."], "on DD-RSH-CAM": ["Our DFT code then relaxed the perfect cell and three of the defect's structures in DD-RSH-CAM, on the same lattice but without dispersion forces. The perfect cell's atoms moved by up to 0.02 Å, which gained 0.03 eV, and the defect's structures were given the same moves beforehand. The valence-band top and the gap of 2.46 eV are DD-RSH-CAM's by our DFT code for the crystal's own cell, whose atoms were relaxed likewise, but on a k-mesh and with its symmetry kept. That widened the gap by 0.01 eV. DD-RSH-CAM's share of exact exchange falls from 100% at short range to 12% at long range, which is the inverse of the crystal's electronic permittivity, and is half way between at 0.4 Å.", "The study in r²SCAN has these doubts. A charge more negative than 0 would be unusual for this defect, and isn't counted. The charge 0 misses being stable by 0.26 eV. But its electron is taken to move with the conduction-band bottom from r²SCAN to HSE06, which adds 0.24 eV, while those at −1 aren't, in much the same structure. So it may be stable, and its energy and levels aren't settled. Whether a charge more negative than 0 is stable isn't known, since that turns on an energy that this method can't give. The hybrid started only from its structures, so a level beside a charge of −1 isn't settled here either.", "At each structure's end our DFT code searched for a lower electronic state, with the net spin free. The atoms were held in that search, so it can miss a state that is lower only once they have moved. For the states that count it found none more than 0.03 eV lower.", "With r²SCAN+rVV10, VASP also relaxed the states that are stable or nearly so in a larger supercell, of 96 atoms whose images lie 14.4 Å apart, and corrected them likewise. That changed their energies by +0.04 eV at +1, −0.01 eV at 0 and +0.06 eV at −1. DD-RSH-CAM wasn't run in that cell, and its energies at those charges are given the same changes. Any other charge takes the change of the nearest one that was repeated, or of that one's earlier structure where the larger cell chose another.", "As the Fermi level rises through the gap, the defect's charge seems to go from +1 to −1. (+1/−1) isn't settled, and came out 2.06 eV above the valence-band top and 0.40 eV below the conduction-band bottom. It takes more than one electron at once, but there the charge 0 lies 0.05 eV higher, so near that a negative U isn't shown.", "Counting from the valence-band top, the study from r²SCAN+rVV10's energies, in HSE06's gap of 2.3 eV, has (+1/−1) at 1.87 eV. That puts (+1/−1) 0.40 eV below HSE06's conduction-band bottom. Not all of that study's levels are settled.", "At a charge of +1, it has 5 Se at 2.92 to 3.35 Å and 2 Ge at 3.26 to 3.48 Å. At a charge of −1, it has 4 Se at 2.93 to 3.01 Å and 1 Ge at 3.57 Å, and one Se atom has moved 0.7 Å away from it.", "The defect's own relaxation in DD-RSH-CAM gained 0.02 eV at +1, 0.02 eV at 0 and 0.02 eV at −1.", "The following capture's numbers are only for information, and aren't settled, since one of its two states isn't counted as stable. At a charge of −1 the defect can capture a hole from the valence-band top, which frees 2.00 eV. The atoms then move, by 5.3 amu^½ Å in mass-weighted distance, and give 0.32 eV to phonons, so the emission peaks at 1.68 eV. By the forces that set off that motion, the phonons' mean energy is 16 meV, and so the Huang–Rhys factor is 21. That makes the band 0.17 eV wide at half its height in the cold, and 0.31 eV at 300 K. The two states' parabolas cross 2.2 eV up, which is the classical barrier to capture without light. Any error in DD-RSH-CAM's gap passes into these energies. This capture is at the level (0/−1), 2.00 eV above the valence-band top and 0.46 eV below the conduction-band bottom. That isn't among the levels above, since the state at a charge of 0 misses being stable by 0.05 eV where it comes nearest. In that state, with one unpaired electron and 56% of the atoms' spin on four As, two Ge and one Se, it has 4 Se at 2.94 to 3.00 Å and 2 Ge at 3.49 to 3.54 Å."]}, "run_times": ["HSE06 single point, with a search for lower states, in our DFT code, 2 runs (48 to 49 atoms): 125 to 476 s each on 8 vCPUs (AMD EPYC, Intel Xeon).", "HSE06 relaxation, with a search for lower states, in our DFT code, 5 runs (48 to 49 atoms): 120 to 1,404 s each on 8 vCPUs (AMD EPYC, Intel Xeon).", "HSE06 band edges of the host in our DFT code (24 atoms): 22 s on 16 vCPUs (AMD EPYC).", "HSE06 relaxation of the host's own cell in our DFT code (24 atoms): 262 s on 8 vCPUs (Intel Xeon).", "HSE06 band edges of the host in our DFT code (24 atoms): 145 s on 8 vCPUs (Intel Xeon).", "DD-RSH-CAM single point, with a search for lower states, in our DFT code, 2 runs (48 to 49 atoms): 179 to 672 s each on 8 vCPUs (AMD EPYC, Intel Xeon).", "DD-RSH-CAM relaxation, with a search for lower states, in our DFT code, 5 runs (48 to 49 atoms): 178 to 2,808 s each on 8 vCPUs (AMD EPYC, Intel Xeon).", "DD-RSH-CAM band edges of the host in our DFT code (24 atoms): 45 s on 16 vCPUs (AMD EPYC).", "DD-RSH-CAM relaxation of the host's own cell in our DFT code (24 atoms): 362 s on 8 vCPUs (Intel Xeon).", "DD-RSH-CAM band edges of the host in our DFT code (24 atoms): 157 s on 8 vCPUs (Intel Xeon).", "HSE06 single point of a reference in our DFT code (1 atoms): 9 s on 8 vCPUs (AMD EPYC).", "r²SCAN+rVV10 single point, with a search for lower states, in our DFT code, 3 runs (48 to 49 atoms): 36 to 96 s each on 8 vCPUs (AMD EPYC, Intel Xeon).", "r²SCAN+rVV10 single point of a reference in our DFT code (1 atoms): 5 s on 8 vCPUs (AMD EPYC)."]}